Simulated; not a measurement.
{"formula": "Y2Pd7Al12", "space_group": "P-6", "property": "relaxed structure and formation energy", "method": {"name": "r²SCAN", "program": "dft", "known_error": "On alloys and other crystals with few anions or none in our tests, it missed measured formation enthalpies by 0.05 eV per atom and volumes by 1.5% on average. Its competing phases and elements may have used any of our builds. Put on one zero, their energies agreed within 0.13 meV per atom in nine of ten, but about one magnetic run in fifty ended in another state."}, "notes": ["A learned potential took the relaxation's first steps, and DFT finished it. No distortion of lower symmetry was looked for, except any that an order of spins or orbitals brings, so the crystal may be unstable against one.", "The hull is built from a list of measured and predicted phases of these elements, in the same method. Most of those were relaxed by a learned potential and then loosely by DFT, which in a few left the potential's cell as it was.", "In our tests the cohesive energies of 22 transition metals missed by 0.4 eV per atom on average, and a compound carries its elements' errors in proportion.", "The states at the Fermi level are averaged over about 0.1 eV.", "A label such as Y1 counts that element's sites, in the structure's order.", "The formation energy is relative to hcp Y (ferromagnetic in r²SCAN, unlike the real metal; the moments lower that metal by about 40 meV per Y atom), fcc Pd (ferromagnetic in r²SCAN, unlike the real metal; the moments lower that metal by about 10 meV per Pd atom) and fcc Al.", "Our list of phases has no other structure of this formula, so none was compared."], "values": {"formation_energy_eV_per_atom": -0.806, "energy_above_hull_meV_per_atom": 31, "cohesive_energy_eV_per_atom": 4.62, "band_gap_eV": 0.0, "states_at_fermi_level_per_eV_per_atom": 0.2, "unenhanced_sommerfeld_coefficient_mJ_per_K2_per_mol_of_atoms": 0.48, "density_g_per_cm3": 5.93, "volume_Å3_per_atom": 16.62, "magnetic_order": "none", "dimensions_of_bonding": 3, "is_polar": false, "nearest_neighbours_Å": {"Pd–Al": 2.49, "Y–Pd": 3.16, "Y–Al": 3.18}, "neighbours": {"Y1": "6 Pd at 3.16 Å and 12 Al (3 at 3.18, 3 at 3.31 and 6 at 3.41 Å)", "Y2": "9 Al (6 at 3.19 and 3 at 3.50 Å) and 6 Pd at 3.42 Å", "Pd1": "9 Al (3 at 2.50 and 6 at 2.71 Å) and 3 Pd at 3.04 Å [distorted anticuboctahedron]", "Pd2": "8 Al at 2.55 to 3.01 Å, 1 Pd at 3.04 Å and 2 Y at 3.42 Å", "Pd3": "7 Al at 2.49 to 2.61 Å and 2 Y at 3.16 Å", "Al1": "4 Pd (1 at 2.55, 2 at 2.58 and 1 at 2.60 Å), 3 Al (1 at 2.77 and 2 at 2.79 Å) and 3 Y (2 at 3.19 and 1 at 3.31 Å)", "Al2": "5 Pd (4 at 2.50 to 2.61 and 1 at 3.01 Å), 5 Al (1 at 2.77, 2 at 2.79 and 2 at 2.82 Å) and 1 Y at 3.18 Å", "Al3": "4 Pd (1 at 2.49, 1 at 2.61 and 2 at 2.73 Å), 5 Al (1 at 2.73 and 4 at 2.79 Å) and 3 Y (2 at 3.41 and 1 at 3.50 Å)", "Al4": "5 Pd (2 at 2.55, 1 at 2.57 and 2 at 2.71 Å) and 5 Al (1 at 2.73, 2 at 2.82 and 2 at 2.99 Å)"}, "lowest_mixture_of_other_formulas": [{"formula": "Y4Pd9Al24", "space_group": "P-1", "share_of_atoms": 0.48, "formation_energy_eV_per_atom": -0.752, "structure_is_by_analogy": true}, {"formula": "PdAl", "space_group": "P2_13", "share_of_atoms": 0.26, "formation_energy_eV_per_atom": -0.926, "structure_is_from": "the Materials Project"}, {"formula": "YPd2Al3", "space_group": "P6/mmm", "share_of_atoms": 0.26, "formation_energy_eV_per_atom": -0.902, "structure_is_by_analogy": true}], "energy_above_that_mixture_meV_per_atom": 31}, "structure": {"cell": {"a": 9.824, "c": 4.175}, "sites": [["Y", "1a", 0, 0, 0], ["Y", "1d", "1/3", "2/3", 0.5], ["Pd", "1e", "2/3", "1/3", 0], ["Pd", "3j", 0.0199, 0.4631, 0], ["Pd", "3k", 0.2445, 0.2387, 0.5], ["Al", "3j", 0.1545, 0.7675, 0], ["Al", "3j", 0.3733, 0.2034, 0], ["Al", "3k", 0.0151, 0.2815, 0.5], ["Al", "3k", 0.5448, 0.4126, 0.5]], "relaxed_in": "r²SCAN", "before_relaxation": {"source": "a calculated one from the Alexandria database", "space_group": "P-6", "cell": {"a": 9.888, "c": 4.203}, "sites": [["Y", "1a", 0, 0, 0], ["Y", "1d", "1/3", "2/3", 0.5], ["Pd", "1e", "2/3", "1/3", 0], ["Pd", "3j", 0.0208, 0.4628, 0], ["Pd", "3k", 0.2431, 0.2366, 0.5], ["Al", "3j", 0.1541, 0.7666, 0], ["Al", "3j", 0.3718, 0.2011, 0], ["Al", "3k", 0.0162, 0.2825, 0.5], ["Al", "3k", 0.5422, 0.4119, 0.5]]}}, "notes_on_the_results": {"notes": ["The relaxed crystal is itself among the listed phases, one from Alexandria.", "No lower state came from starting with parallel spins."]}, "run_times": {"relaxation_and_ground_state": ["The learned potential PET-MAD, first guess at the structure, which DFT may not use (21 atoms): 14 s on 4 vCPUs (AMD EPYC).", "r²SCAN single point, 2 runs (21 atoms): 21 s (144 k-points, light settings) and 38 s (54 k-points, spin-polarised) on 4 vCPUs.", "r²SCAN single point, 3 runs (21 atoms): from 10 s (144 k-points, spin-polarised, light settings) to 13 s (300 k-points) on 16 vCPUs (AMD EPYC), summing to 35 s.", "r²SCAN relaxation, 2 runs (21 atoms): 16 s (144 k-points, 5 steps) and 18 s (300 k-points, 4 steps) on 16 vCPUs (AMD EPYC).", "r²SCAN single point with band energies (21 atoms, 160 k-points, bands at 109 k-points): 24 s on 16 vCPUs (AMD EPYC).", "Together these used 30 vCPU-minutes."]}}